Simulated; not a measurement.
{"formula": "SnSbAs2", "space_group": "Cm", "property": "Mössbauer parameters", "of": {"nucleus": "121Sb"}, "method": {"name": "r²SCAN+rVV10", "program": "dft", "known_error": "In our tests its isomer shifts missed 16 measured ones by 0.5 mm/s on average, and its quadrupole couplings missed 83 measured ones of various elements, three of them Sb's, by 10% in the median."}, "notes": ["The parameters are for atoms at rest. Velocities are for the γ ray of 37.13 keV. The coupling is eQVzz, for the ground level's tabulated quadrupole moment Q of −543 mb (Stone, IAEA, INDC(NDS)-0833, 2021).", "The isomer shift is against InSb, from the density at the nucleus by a straight line that is fitted to the measured shifts of 16 sites. In our tests that line put InSb itself at +0.47 mm/s, and not at zero. How well it ranks similar crystals hasn't been tested.", "Spin–orbit coupling is left out, which can move the gradients at and beside Sn and Sb. In our tests it moved some heavy elements' by next to nothing, and Bi's in Bi₂Se₃ by over half."], "structure": {"cell": {"a": 7.363, "b": 4.029, "c": 7.185, "beta": 112.33}, "sites": [["Sn", "2a", 0, 0, 0], ["Sb", "2a", 0.4985, 0, 0.496], ["As", "2a", 0.2881, 0, 0.7287], ["As", "2a", 0.7768, 0, 0.2245]], "relaxed_in": "r²SCAN+rVV10", "starting_structure": "a calculated one from the Alexandria database"}, "values": {"sites": {"Sb": {"isomer_shift_mm_per_s": -3.74, "quadrupole_coupling_mm_per_s": 1.8, "Vzz_1e21_V_per_m2": -4.1, "asymmetry": 0.07, "Vzz_axis": "towards a neighbouring As"}}}, "ground_state": {"method": "r²SCAN+rVV10", "program": "dft", "energy_above_hull_meV_per_atom": 30, "magnetic_order": "none"}, "notes_on_the_results": {"notes": ["By Löwdin's projections, Sb's valence shell holds 1.79 s and 2.83 p electrons, of which the p orbital along the axis of Vzz holds 0.95 electrons, and the two across it 0.94 each on average. These counts move charge from anions to cations, so they compare only between sites with like neighbours, and to about 0.03 electron. In our tests an imbalance of under 0.2 electron followed the gradient poorly. In a few test crystals an s electron was worth about −19 mm/s of shift, and a p electron +1."]}, "run_times": {"this_property": ["r²SCAN+rVV10 single point with electric field gradients, 2 runs (4 atoms): 31 s (4,000 k-points) and 84 s (10,976 k-points) on 16 vCPUs (AMD EPYC).", "r²SCAN+rVV10 single point (4 atoms, 2,268 k-points): 30 s on 16 vCPUs (AMD EPYC).", "Together these used 39 vCPU-minutes."]}}